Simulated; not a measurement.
{"formula": "YS", "space_group": "Fm-3m", "property": "a first look at the mean thermal expansion and, from orthorhombic up, each axis's", "method": {"name": "quasi-harmonic phonons in a learned potential, starting from the crystal as relaxed in r²SCAN", "program": "the learned potential PET-MAD", "settings": {"potential": "PET-MAD"}, "run_in": "PET-MAD", "by_quantity": ["bulk modulus: PET-MAD, Reuss's bound at 300 K, on a structure that the potential relaxed and DFT didn't", "Grüneisen parameter, linear thermal expansion: PET-MAD, quasi-harmonic to first order, on a structure that the potential relaxed and DFT didn't, at 300 K", "heat capacity: PET-MAD, quasi-harmonic to first order, at constant pressure, on a structure that the potential relaxed and DFT didn't, at 300 K", "mean linear thermal expansion: PET-MAD, quasi-harmonic to first order, on a structure that the potential relaxed and DFT didn't"], "in_general": "The potential, not DFT, relaxes the crystal, whose phonons are calculated with it pulled and pushed. Grüneisen's relation gives the expansion, at the volume of 0 K. A potential's phonons can change erratically with strain. Which axis expands most is often wrong. The potential gives the forces and stresses. Our own scripts relax the crystal and take its compliance and force constants by finite differences, phonopy interpolates those, and the scripts sum over the modes.", "caveats": ["This first-order formula was chosen here over the full quasi-harmonic one because it matched measured expansions better, and this crystal may have been among those compared."]}, "structure": {"cell": {"a": 5.526}, "sites": [["Y", "4a", 0, 0, 0], ["S", "4b", 0.5, 0.5, 0.5]], "relaxed_in": "r²SCAN", "starting_structure": "a measured one from the Crystallography Open Database"}, "values": {"mean_linear_thermal_expansion_at_300_K_by_a_learned_potential_in_10⁻⁶/K": 12.1, "mean_linear_thermal_expansion_from_300_to_1000_K_by_a_learned_potential_in_10⁻⁶/K": 12.8, "mean_Grüneisen_parameter_at_300_K_by_a_learned_potential": 1.83, "thermal_pressure_coefficient_at_300_K_by_a_learned_potential_in_MPa/K": 3.3, "Reuss_bulk_modulus_at_300_K_by_a_learned_potential_in_GPa": "88.7 (and 92.7 at 0 K without vibrations)", "heat_capacity_at_constant_pressure_at_300_K_by_a_learned_potential_in_J/(K·mol_of_atoms)": 23.6, "thermal_expansion_along_a_at_300_K_by_a_learned_potential_in_10⁻⁶/K": 12.1, "thermal_expansion_along_b_at_300_K_by_a_learned_potential_in_10⁻⁶/K": 12.1, "thermal_expansion_along_c_at_300_K_by_a_learned_potential_in_10⁻⁶/K": 12.1}, "notes_on_the_results": {"notes": ["Thermal expansion, quasi-harmonic to first order, in the learned potential PET-MAD, which learned r²SCAN. The potential itself relaxed the crystal, to 21.19 Å³ per atom, and every value here is for that structure, which DFT didn't relax. The phonons are on a dense mesh, with the crystal pulled and pushed a little. It leaves out electrons, spins, defects, melting and other changes of phase, and any anharmonicity beyond the modes' shift with strain.", "At 300 K the mean linear coefficient is 12.1 × 10⁻⁶/K. The mean coefficient is 7.3 at 100 K, 11.0 at 200 K, 12.5 at 400 K, 12.7 at 500 K, 12.9 at 700 K, 13.0 at 1000 K and 13.0 at 1300 K, and averages 12.8 from 300 to 1000 K. The modes and the stiffness are kept as at 0 K, so a real crystal's coefficient usually rises further when hot.", "At 300 K the coefficient is the mean Grüneisen parameter, 1.83, times the heat capacity, 1.80 J/(K cm³), over three times the bulk modulus, 91.0 GPa by Reuss's bound, all at the volume that zero-point motion gives at 0 K. The first two multiply to the thermal pressure coefficient, by which the pressure rises at fixed volume: 3.30 MPa/K.", "The lower half of the modes, at 102 cm⁻¹ on average and with 88% of their kinetic energy on Y, have a Grüneisen parameter of 1.72, and add 6.0 × 10⁻⁶/K to the mean coefficient. For the upper half (268 cm⁻¹, 88% on S) those are 1.95 and 6.1.", "Zero-point motion changes the static crystal's volume by +0.54%, and warming to 300 K by a further +0.73%. That takes the bulk modulus from the static crystal's 92.7 GPa to 88.7. The heat capacity at 300 K is 23.1 J/(K·mol of atoms) at constant volume, and 23.6 at constant pressure."]}, "run_times": {"this_calculation": ["The learned potential PET-MAD, relaxation (2 atoms): 12 s on 4 vCPUs (AMD EPYC).", "The learned potential PET-MAD, relaxation, and quasi-harmonic phonons in supercells (2-atom unit cell): 26 s on 4 vCPUs (AMD EPYC).", "Together these used 2.5 vCPU-minutes."]}}